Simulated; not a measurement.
{"title": "Selective deposition: HfCl₄ [hafnium tetrachloride] on a layer of the inhibitor SiMe₃(NMe₂) [(dimethylamino)trimethylsilane] on bare amorphous HfO₂", "layer": {"each_molecule_binds_by": "SiMe₃(NMe₂) → SiC₃H₉* + C₂H₆N*", "molecules_in_the_full_cell": 1, "molecules_per_nm2": 0.8, "note": "The layer is taken as given here, whether or not it would form and last at a process's temperature."}, "notation": "A star marks what is bound to the surface, and an inhibitor's group is written as its formula in square brackets.", "series": [{"series": "Selective deposition: HfCl₄ [hafnium tetrachloride] on a layer of SiMe₃(NMe₂) [(dimethylamino)trimethylsilane] on each surface", "what_changes": "the surface"}, {"series": "Selective deposition: each precursor on a layer of SiMe₃(NMe₂) [(dimethylamino)trimethylsilane] on bare amorphous HfO₂", "what_changes": "the precursor"}, {"series": "Selective deposition: HfCl₄ [hafnium tetrachloride] on a layer of each inhibitor on bare amorphous HfO₂", "what_changes": "the inhibitor"}], "method": {"slab": "The slab was cut from a glass that the learned potential PET-MAD-S 1.6 quenched from the melt, and that r²SCAN+rVV10 relaxed to zero stress. Its lower part is held, and carries three split water molecules. That potential placed the water, and annealed the slab, and r²SCAN+rVV10 then chose among several forms. Learned potentials proposed the layer's packing. For this record DFT relaxed all but the 49 held atoms of the slab's 115 (Hf₂₈SiC₅H₂₁NO₅₉), in a periodic cell of 11.05 by 10.82 Å at 92° (1.19 nm²) that is 27.5 Å high.", "dft": "Plane-wave PAW DFT, with a cutoff of 540 eV (around which the plane waves fade out), the Γ point alone, Gaussian smearing of 0.01 eV and a dipole correction. Each gas is one molecule in a box, at the same cutoff. Structures were converged on r²SCAN+rVV10's own forces, to 0.05 eV/Å, or at worst 0.1, unless a doubt says otherwise, by our optimiser, in which a learned potential only chooses the next point. Each energy is then a single point with a search for lower electronic states, magnetic ones included. The values in HSE06-D3(BJ), optB88-vdW, rev-vdW-DF2 and ωB97M-V are such single points on r²SCAN+rVV10's structures, and not those methods' own minima or saddles.", "search": "The structures were proposed by the potential PET-MAD (PET-MAD-S 1.6, learned from r²SCAN without spin), with D3(BJ) added. For binding, the whole precursor was dropped on the layer from up to 32 starts, and the lowest were briefly annealed with the layer. A reaction's own start counts as bound too, unless the potential's way in to it has a hump that would hinder it. A lower start behind such a hump is noted, or listed as a reaction if it binds by over 1.8 eV. Each search's energies count from the lowest, in DFT, of a few forms of the layer alone, among them any lower one that it had itself made. These reactions were searched, unless a note says otherwise: the sort that is fastest on the clean face and up to two others, at the roomiest places that the layer leaves, and the likeliest of a few sorts of attack on the inhibitor. For each, the precursor was lowered into the layer from up to 32 starts, held with its bonds half made, and annealed. The lowest structures were climbed to saddles, or scanned along those bonds. Where the top was low, the precursor was also drawn back out by stages, to look for a higher point on its way in. DFT then converged the best path's top and its products, but didn't follow the path between them. A saddle has a negative curvature in DFT along the reacting bonds, and may have soft unstable motions besides. Where none was reached, the top is a structure that springs held, without the springs' energy, which can lie above or below the true saddle. Where the way in has a top too, the values are for the one whose free energy at 500 K is estimated to be higher, and each rate takes whichever is higher by its own method and temperature. A second learned potential also annealed some of the best structures, and its structure is used where DFT found that clearly lower. A lower pose or path, or another reaction altogether, may exist.", "states": "All of these are r²SCAN+rVV10's, unless a key names another method. An atom's number is its place in the cell, and a bonded neighbour is any atom within about 1.3 times the sum of the covalent radii, which at a saddle can be a mere contact. Energies count from the surface before the step, with any arriving gas far away. A slab's gap and edges are those of the whole thin slab at its k-points, surface states and underside included, so they aren't the material's own. The dipole is the whole cell's, and is positive where its positive end is on top. The room above a site is the mean distance to the inhibitors' nearest heavy atom from points 1.5, 3 and 4.5 Å above it, each counted up to 6 Å. Positions are those of the precursor and the atoms that hold it, with the vacuum along +z.", "rates": "Rates are by transition-state theory, from each named method's energies on r²SCAN+rVV10's structures, with a value for each temperature. The spread is the range of the methods' logarithms. rev-vdW-DF2 and optB88-vdW are close kin, so their agreement shows little. Gases are ideal, with their translation, rigid rotation, symmetry number and spin. Vibrations from the clean face are r²SCAN+rVV10's harmonic ones for the same sort of state without the inhibitor, so they leave out any entropy that crowding takes. Estimated vibrations come from a rule of ours, which turns a gas's rigid motions into soft vibrations and is fitted to calculated ones, so their prefactors are only typical ones. On 919 calculated states, most of them outside that fit, it misses the free energy's thermal part by 12% on average (about 13-fold in a rate at 280 °C), and by far more with bulky ligands, so it's shifted to match a like calculated state where there is one. Every site is taken to cover 0.2 nm², to match the calculated one, to ignore its neighbours and to trap each molecule that strikes it while it's empty. Desorption follows from that by detailed balance. “At once” marks a constant over kT/h, about 10¹³ s⁻¹, where this theory fails and no spread is given. A reaction's rate is how fast an unreacted site is converted for good, if that were its only reaction. A product can fall back until its by-product leaves, or until a further step uses it up, which is assumed to take a second. Only the time that a site spends unreacted is counted, so a rate can exceed that step's. A reaction with no barrier, whose product lies below the bound molecule, is taken straight from the gas, with no wait as that molecule, so its rate is an upper limit. The rate includes the wait for a molecule, so it can't exceed the collisions, and methods that all reach that limit may still differ on the barrier. Tunnelling, other conformers and a weakly bound molecule's free gliding are left out, so the spread isn't the whole error. These are single steps on an ideal face, and not rates of growth."}, "known_errors": ["This method's transition states missed our check against measurements: r²SCAN+rVV10 put 18 of 19, mostly of small molecules on silicon and metals, lower against the gas than experiments do, and was off by 0.38 eV on average (76% of their mean size, or 3.7 decades in a rate at 250 °C), and rev-vdW-DF2 by 0.30 eV (59%). A second check judged r²SCAN+rVV10's mean errors by pass marks that we fixed beforehand. Its measurements are mostly of small molecules, and its desorptions mostly of weakly bound ones, near 200 K. The 55 free-energy barriers to desorption from metals were 22% off, mostly too high, which passes, but is no better than guessing one value for all (rev-vdW-DF2 was 30% off, mostly too low, and misses). Without Au and Ag r²SCAN+rVV10's error is 32%, which would miss. The 31 on bare oxides and graphite were 18% off, which passes (rev-vdW-DF2 was 29% off, and misses). The 20 prefactors of desorption were 1.5 decades off, mostly too high, which only just passes, but is no better than guessing one value for all. The 16 free-energy barriers to a first reaction on metals were 26% off, mostly too low, which misses (rev-vdW-DF2 was 26% off, mostly too low, and misses). The 14 free-energy barriers to a layer's decomposition on metals were 51% off, mostly too high, which misses, and is no better than guessing one value for all (rev-vdW-DF2 was 50% off, and misses). The worst was four times too high, in a perfect layer that left its fragments no free site, and 3 more layers gave no value. The 10 chances that a precursor reacts at a collision were 4.2 decades off, too high in 8, which misses, and is no better than guessing one value for all (rev-vdW-DF2 was 4.0 decades off, too high in 8, and misses). About half of those references are our estimates from the dose that saturates a face, whereas the calculation is for its best site. The 12 chances that H₂ or CH₄ reacts at a collision with a metal were 1.6 decades off, too high in 12, which passes (rev-vdW-DF2 was 1.0 decades off, too high in 10, and passes). The 43 full layers' densities were 27% off, which misses. On metals the outcome was right for 42 of 43 molecules that react on heating, and 18 of 27 that leave whole, which misses. Another 5 of its slowest cases hadn't ended. No rate was checked for a precursor of Mo, Ru or Hf, on a native oxide, or for any precursor on a layer.", "The layer is one packing in a small periodic cell, on an ideal slab, and a missing molecule repeats in every cell. A real layer has a range of gaps, and boundaries and dirt, and can spread aside to make room. A co-reactant can also change it, as by hydrolysing a silane's remaining ligands. So these numbers don't say whether a real film grows. No barrier in a layer has been checked against a measurement.", "Forty cases on layers were searched again, from another seed and with twice the effort. In r²SCAN+rVV10, 76 bound states moved by 0.06 eV on average (5% of the binding), and three were lower by 0.2 to 0.9 eV. 126 reactions' tops moved by 0.15 eV (13% of their mean distance from the gas's level): 12 were lower by 0.2 to 1.3 eV, and 14 higher by 0.2 to 1.0. So the fastest rate at 250 °C moved over a hundredfold on 17 of 75 faces. Both searches share their potentials and their rules for sites, and can miss the same path.", "Outside the rates, energies are electronic ones, extrapolated to no smearing, with no zero-point, thermal or entropy terms and no spin–orbit coupling. They hold for this slab and coverage, and the slab's size wasn't varied for this case.", "These are calculated steps on ideal slabs, and no forecast of whether or where a film grows, even where the methods agree. A rule that we built on such steps called 22 of 50 published cases of selective deposition rightly (44%), where always saying “no selectivity” gets 25."], "doubts": ["This is one patch of 1.2 nm² of one glass, whose sites differ from each other and from other patches'."], "on_the_full_layer": {"the_layer_alone": {"room_above_the_roomiest_site_Å": 4.8, "gap_eV": {"r²SCAN+rVV10": 2.89, "HSE06-D3(BJ)": 3.84}, "band_edges_from_the_vacuum_eV": {"r²SCAN+rVV10": {"highest_filled": -4.65, "lowest_empty": -1.76}, "HSE06-D3(BJ)": {"highest_filled": -5.23, "lowest_empty": -1.38}}, "dipole_e_Å": 0.24}, "binding": {"value": {"quantity": "adsorption energy of the whole precursor, which is negative where it binds", "eV": {"r²SCAN+rVV10": -3.07, "HSE06-D3(BJ)": -3.46, "optB88-vdW": -2.9, "rev-vdW-DF2": -2.61, "ωB97M-V": -3.45}, "agreement": "The slab's 5 methods with dispersion agree on the sign, and span 0.85 eV, or 28% of r²SCAN+rVV10's value."}, "held_by": "bonding of its Hf to the face's O and bonding of its Cl to the face's Hf", "shortest_distances_Å": {"its Hf to the face's O": 2.06, "its Cl to the face's Hf": 2.52}, "height_of_its_Hf_above_the_undisturbed_layer's_highest_heavy_atom_Å": -2.2, "bader_charge_of_the_bound_molecule_e": -0.15}, "reactions": [{"sort": "scission of its Hf–Cl bond", "equation": "HfCl₄ → HfCl₃* + Cl*"}, {"sort": "an attack at the N that anchors the inhibitor, with a ligand going to the face's Hf", "equation": "[C₂H₆N]* + HfCl₄ → Cl* + [C₂H₆N]HfCl₃*"}, {"sort": "the reaction of a pose as DFT relaxed it", "equation": "HfCl₄ → its products* (Hf–Cl parted)", "outcome": "A pose that the learned potential had reached from the gas, with springs keeping the precursor whole, reacted as DFT relaxed it. No barrier before that pose was searched for.", "values": [{"quantity": "reaction energy with all the products on the surface, from the layer and the gas apart", "eV": {"r²SCAN+rVV10": -3.37, "HSE06-D3(BJ)": -3.71, "optB88-vdW": -3.11, "rev-vdW-DF2": -2.84, "ωB97M-V": -3.75}, "agreement": "The slab's 5 methods with dispersion agree on the sign, and span 0.91 eV, or 27% of r²SCAN+rVV10's value."}], "states": [{"state": "the products on the surface", "energy_eV": -3.37, "height_of_its_Hf_above_the_undisturbed_layer's_highest_heavy_atom_Å": -2.6, "bonded_neighbours_Å": {"Hf116": "O83 2.09, O82 2.18, O75 2.24, Cl117 2.36, Cl120 2.56, Cl119 2.66, Cl118 2.87"}, "bader_charges_e": {"Hf116": 2.6}, "gap_eV": {"r²SCAN+rVV10": 2.84, "HSE06-D3(BJ)": 3.79}, "dipole_e_Å": -0.51}]}], "rates": {"celsius": [150, 250, 350], "gas_pressure_Pa": 10, "log10_collisions_with_a_site_per_second": [4.2, 4.1, 4.1], "the_whole_molecule": {"vibrations": "estimated", "entropy_of_adsorption_J_per_mol_K_at_250_C_and_1_bar": -176, "desorption": {"log10_prefactor_per_second_at_250_C": 17.1, "arrhenius_activation_energy_eV_at_250_C": {"r²SCAN+rVV10": 2.96, "rev-vdW-DF2": 2.5, "optB88-vdW": 2.79, "HSE06-D3(BJ)": 3.35, "ωB97M-V": 3.34}, "log10_rate_constant_per_second": {"r²SCAN+rVV10": [-18.2, -11.4, -6.9], "rev-vdW-DF2": [-12.7, -7.0, -3.2], "optB88-vdW": [-16.2, -9.8, -5.5], "HSE06-D3(BJ)": [-22.9, -15.2, -10.0], "ωB97M-V": [-22.6, -15.0, -9.9], "spread": [10.2, 8.2, 6.8]}}, "log10_share_of_sites_taken_if_it_did_not_react": {"r²SCAN+rVV10": [0.0, 0.0, 0.0], "rev-vdW-DF2": [0.0, 0.0, 0.0], "optB88-vdW": [0.0, 0.0, 0.0], "HSE06-D3(BJ)": [0.0, 0.0, 0.0], "ωB97M-V": [0.0, 0.0, 0.0], "spread": [0.0, 0.0, 0.0]}}, "reactions": [{"equation": "HfCl₄ → HfCl₃* + Cl*"}, {"equation": "[C₂H₆N]* + HfCl₄ → Cl* + [C₂H₆N]HfCl₃*, where the inhibitor's group is in square brackets", "note": "No barrier was found on the path to its product, so its rate is an upper limit.", "vibrations": "estimated", "log10_chance_that_a_colliding_molecule_reacts_before_it_leaves": {"r²SCAN+rVV10": [0.0, 0.0, 0.0], "rev-vdW-DF2": [0.0, 0.0, 0.0], "optB88-vdW": [0.0, 0.0, 0.0], "HSE06-D3(BJ)": [0.0, 0.0, 0.0], "ωB97M-V": [0.0, 0.0, 0.0], "spread": [0.0, 0.0, 0.0]}, "log10_rate_per_site_per_second_if_it_were_the_only_reaction": {"r²SCAN+rVV10": [4.2, 4.1, 4.1], "rev-vdW-DF2": [4.2, 4.1, 4.1], "optB88-vdW": [4.2, 4.1, 4.1], "HSE06-D3(BJ)": [4.2, 4.1, 4.1], "ωB97M-V": [4.2, 4.1, 4.1], "spread": [0.0, 0.0, 0.0]}}, {"equation": "HfCl₄ → its products* (Hf–Cl parted)", "note": "No barrier was found on the path to its product, so its rate is an upper limit.", "vibrations": "estimated", "log10_rate_per_site_per_second_if_it_were_the_only_reaction": {"r²SCAN+rVV10": [4.2, 4.1, 4.1], "rev-vdW-DF2": [4.2, 4.1, 4.1], "optB88-vdW": [4.2, 4.1, 4.1], "HSE06-D3(BJ)": [4.2, 4.1, 4.1], "ωB97M-V": [4.2, 4.1, 4.1], "spread": [0.0, 0.0, 0.0]}}]}}, "run_times": ["annealing of the layer with the learned potential PET-MAD and D3(BJ) (115 atoms): 372 s on 16 vCPUs (AMD EPYC).", "search for the precursor's poses on the layer with the learned potential PET-MAD and D3(BJ) (120 atoms): 960 s on 16 vCPUs (AMD EPYC).", "search for the precursor's reaction in the layer with the learned potential PET-MAD and D3(BJ), 2 runs (120 atoms): 2,100 to 2,771 s each on 16 vCPUs (AMD EPYC).", "r²SCAN+rVV10 relaxation of a molecule in the DFT code, with the learned potential PET-MAD choosing the steps, 2 runs (5 to 13 atoms): 19 to 109 s each on 8 vCPUs (AMD EPYC, Intel Xeon).", "r²SCAN+rVV10 single point of a molecule in the DFT code, with a search for lower electronic states, 2 runs (5 to 13 atoms): 35 to 212 s each on 8 vCPUs (AMD EPYC, Intel Xeon).", "r²SCAN+rVV10 relaxation, with the learned potential PET-MAD choosing the steps, 8 runs (107 to 120 atoms): 76 to 135 s each on 16 vCPUs (AMD EPYC, Intel Xeon).", "anneals by molecular dynamics, and relaxations with a learned potential, and not DFT, 3 runs (120 atoms): 143 to 148 s each on one shared H100.", "r²SCAN+rVV10 single point, with a search for lower electronic states, 7 runs (107 to 120 atoms): 149 to 356 s each on 16 vCPUs (AMD EPYC, Intel Xeon).", "r²SCAN+rVV10 search for a saddle in the DFT code, with the learned potential PET-MAD choosing the steps (120 atoms): 738 s on 16 vCPUs (Intel Xeon).", "rev-vdW-DF2 single point, with a search for lower electronic states (115 atoms): 214 s on 16 vCPUs (Intel Xeon).", "optB88-vdW single point, with a search for lower electronic states (115 atoms): 204 s on 16 vCPUs (Intel Xeon).", "HSE06-D3(BJ) single point, with a search for lower electronic states (115 atoms): 1,252 s on 16 vCPUs (Intel Xeon).", "ωB97M-V single point, with a search for lower electronic states (115 atoms): 1,551 s on 16 vCPUs (AMD EPYC).", "rev-vdW-DF2 single point of a molecule in the DFT code, with a search for lower electronic states, 2 runs (5 to 13 atoms): 25 to 277 s each on 8 vCPUs (AMD EPYC, Intel Xeon).", "optB88-vdW single point of a molecule in the DFT code, with a search for lower electronic states, 2 runs (5 to 13 atoms): 25 to 276 s each on 8 vCPUs (AMD EPYC, Intel Xeon).", "HSE06-D3(BJ) single point of a molecule in the DFT code, with a search for lower electronic states (5 atoms): 31 s on 8 vCPUs (AMD EPYC).", "ωB97M-V single point of a molecule in the DFT code, with a search for lower electronic states (5 atoms): 54 s on 8 vCPUs (AMD EPYC).", "HSE06-D3(BJ) single point of a molecule in the DFT code, with a search for lower electronic states (13 atoms): 51 s on 16 vCPUs (AMD EPYC).", "ωB97M-V single point of a molecule in the DFT code, with a search for lower electronic states (13 atoms): 79 s on 16 vCPUs (AMD EPYC).", "rev-vdW-DF2 single points on 6 structures in the DFT code, with a search for lower electronic states (120 atoms): 486 s on 16 vCPUs (AMD EPYC).", "optB88-vdW single points on 6 structures in the DFT code, with a search for lower electronic states (120 atoms): 2,069 s on 16 vCPUs (Intel Xeon).", "HSE06-D3(BJ) single points on 6 structures in the DFT code, with a search for lower electronic states (120 atoms): 8,799 s on 16 vCPUs (Intel Xeon).", "ωB97M-V single points on 6 structures in the DFT code, with a search for lower electronic states (120 atoms): 8,243 s on 16 vCPUs (AMD EPYC)."]}